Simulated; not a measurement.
{"formula": "La3HfBi5", "space_group": "P6_3/mcm", "property": "electric field gradients and quadrupole couplings", "method": {"name": "r²SCAN+rVV10", "program": "dft", "known_error": "In our tests on 74 crystals, 83 quadrupole couplings of various elements lay typically 10% from the measured ones, and within 25% four times in five, though small ones can be far off."}, "notes": ["The gradients are for atoms at rest. Vzz is the tensor's principal value of largest size. A coupling is the size of eQVzz/h, for the isotope's tabulated quadrupole moment Q (Stone, IAEA, INDC(NDS)-0833, 2021, and for Bi arXiv:2503.19488). A site's number counts its element's sites in the structure's order. The gradients are calculated with harder PAW data than usual, which can change the gradients at elements other than Bi by about a tenth.", "Spin–orbit coupling is left out, which can move the gradients at and beside Hf and Bi. In our tests it moved some heavy elements' by next to nothing, and Bi's in Bi₂Se₃ by over half."], "caution": "Some of these results are doubtful; see the notes after them.", "structure": {"cell": {"a": 9.812, "c": 6.507}, "sites": [["La", "6g", 0.3811, 0, 0.25], ["Hf", "2b", 0, 0, 0], ["Bi", "4d", "1/3", "2/3", 0], ["Bi", "6g", 0.7416, 0, 0.25]], "relaxed_in": "r²SCAN+rVV10", "starting_structure": "a measured one from the Crystallography Open Database"}, "values": {"sites": {"La": {"Vzz_1e21_V_per_m2": 2.65, "asymmetry": 0.17, "isotope": "139La", "quadrupole_coupling_size_MHz": 13.2, "highest_NQR_line_MHz": 2.82}, "Hf": {"Vzz_1e21_V_per_m2": -15.9, "asymmetry": 0.0, "isotope": "177Hf", "quadrupole_coupling_size_MHz": 1296, "highest_NQR_line_MHz": 278}, "Bi1": {"Vzz_1e21_V_per_m2": 71.4, "asymmetry": 0.0, "Vzz_axis": "along c (towards a neighbouring Bi)", "isotope": "209Bi", "quadrupole_coupling_size_MHz": 729, "highest_NQR_line_MHz": 121}, "Bi2": {"Vzz_1e21_V_per_m2": 11.8, "asymmetry": 0.11, "Vzz_axis": "along c", "isotope": "209Bi", "quadrupole_coupling_size_MHz": 121, "highest_NQR_line_MHz": 20.1}}}, "ground_state": {"method": "r²SCAN+rVV10", "program": "dft", "energy_above_hull_meV_per_atom": 0, "magnetic_order": "none"}, "notes_on_the_results": {"notes": ["At Bi2, a coarser mesh of k-points changes the gradient by 9%.", "By Löwdin's projections, Bi1's p orbital along the axis of Vzz holds 0.96 electrons, and the two across it 1.28 each on average; Bi2's p orbital along the axis of Vzz holds 1.19 electrons, and the two across it 1.22 each on average. These counts move charge from anions to cations, so they compare only between sites with like neighbours, and to about 0.03 electron. In our tests such counts followed large changes of a gradient, but not always those of about 10%.", "At La and Hf, a coarser mesh of k-points may change the gradient by up to a quarter, or by 0.04 × 10²¹ V/m² where it is small."]}, "run_times": {"this_property": ["r²SCAN+rVV10 single point with electric field gradients, 2 runs (18 atoms, 800 eV cutoff): 36 s (200 k-points) and 70 s (490 k-points) on 16 vCPUs (AMD EPYC).", "r²SCAN+rVV10 single point (18 atoms, 200 k-points): 22 s on 16 vCPUs (AMD EPYC).", "Together these used 34 vCPU-minutes."]}}